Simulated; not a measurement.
{"formula": "Rb2KBi", "space_group": "P6_3/mmc", "property": "Bader charges", "method": {"name": "r²SCAN+rVV10, with Bader's analysis of the density", "program": "our DFT code", "known_error": "In our tests on over 100 crystals, our DFT code's and VASP's mean charges of an element differed by 0.01 e in the median, and by about 0.3 e at most, in perchlorates, where our DFT code's match a calculation with all the electrons."}, "notes": ["A Bader charge is not an oxidation state: in a salt it's usually smaller, and in an alloy it also counts how the atoms share the space.", "Our own script averages the atoms' charges, and gives any maximum of the density on a bond between two like atoms of a non-metal or metalloid to those atoms.", "The values leave out spin–orbit coupling.", "The remaining notes are on the crystal's structure and ground state.", "Without spin–orbit coupling, the gap in r²SCAN+rVV10 of a compound of Pb, Bi or Po can be far wider than the real one, as it is in PbTe and Bi₂Te₃.", "With spin–orbit coupling a gap in r²SCAN+rVV10 is usually too narrow, so it needn't be nearer the real one than the gap without."], "values": {"mean_charges_e": {"Rb": 0.66, "K": 0.69, "Bi": -2.02}, "mean_basin_volumes_Å3": {"Rb": 36.6, "K": 28.7, "Bi": 85.7}}, "structure": {"cell": {"a": 6.223, "c": 11.413}, "sites": [["Rb", "4f", "1/3", "2/3", 0.5839], ["K", "2b", 0, 0, 0.25], ["Bi", "2c", "1/3", "2/3", 0.25]], "relaxed_in": "r²SCAN+rVV10", "starting_structure": "a calculated one, made by putting other elements into a structure from the Materials Project or the Crystallography Open Database and relaxing it with the learned potential PET-OMat"}, "ground_state": {"method": "r²SCAN+rVV10", "program": "our DFT code", "energy_above_hull_meV_per_atom": 1, "magnetic_order": "none"}, "notes_on_the_results": {"notes": ["The basins leave out 2% of the cell, where the density is under 0.001 electrons per bohr³.", "The remaining notes are on the crystal's structure and ground state.", "Spin–orbit coupling takes the ground state's density of states at the Fermi level from 0.00 to 0.23 per eV per atom."]}, "run_times": {"this_property": ["Our DFT code, r²SCAN+rVV10 single point with Bader charges (8 atoms, 144 k-points): 24 s on 4 vCPUs (Intel Xeon)."]}}